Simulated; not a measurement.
{"formula": "RbAl(SeO4)2", "space_group": "P-3m1", "property": "band gap", "method": {"name": "HSE06, without phonons or spin–orbit coupling, but for the values that name the coupling", "program": "dft"}, "caution": "The crystal's structure or ground state is in some doubt; see the notes after the results.", "structure": {"cell": {"a": 5.254, "c": 7.998}, "sites": [["Rb", "1a", 0, 0, 0], ["Al", "1b", 0, 0, 0.5], ["Se", "2d", "1/3", "2/3", 0.2901], ["O", "2d", "1/3", "2/3", 0.0888], ["O", "6i", 0.1629, 0.8371, 0.3555]], "relaxed_in": "r²SCAN", "starting_structure": "a calculated one from the Materials Cloud three-dimensional crystals database, as copied in the data set Massive Atomic Diversity"}, "values": {"band_gap_eV": 5.23, "gap_type": "indirect, but nearly direct", "valence_top_at": "A", "conduction_bottom_at": "Γ", "least_direct_gap_eV": 5.25, "least_direct_gap_at": "Γ", "band_gap_with_spin_orbit_eV": 5.22}, "ground_state": {"method": "r²SCAN", "program": "dft", "energy_above_hull_meV_per_atom": 62, "band_gap_eV": 3.94, "magnetic_order": "none"}, "notes_on_the_results": {"notes": ["The gap with spin–orbit coupling is HSE06's, less the 0.01 eV that the coupling takes from the gap in r²SCAN on this structure.", "The remaining notes are on the crystal's structure and ground state.", "The crystal lies 62 meV per atom above another structure of this formula, one from Alexandria in space group P-3."], "on_the_method": {"known_error": "In our tests on crystals other than halides to which it gave 4 to 6 eV, HSE06 missed 14 measured band gaps by 0.4 eV on average, nearly always too narrow, and 28 edges of absorption by as much, either way."}}, "run_times": {"this_property": ["HSE06 single point with band energies (12 atoms, 36 k-points, bands at 3 k-points): 19 s on 16 vCPUs (AMD EPYC).", "r²SCAN+SOC single point with band energies (12 atoms, 75 k-points, with a search for the band edges over many further k-points): 8 s on 16 vCPUs (AMD EPYC).", "Together these used 7.2 vCPU-minutes.", "Of these, the runs added for a study of the band edges with spin–orbit coupling (methods run: r²SCAN+SOC) used 2.1 vCPU-minutes.", "A calculation may also rest on runs that weren't added for it."]}}